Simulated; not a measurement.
{"material": "ScGa₃ on SiGe(001)", "family": "metallic compounds on silicon and germanium", "design": {"semiconductor": "SiGe", "face": "(001)", "contact": "ScGa3"}, "name": "ScGa₃ on SiGe(001)", "semiconductor": "SiGe", "semiconductor_face": "(001)", "contact": "ScGa3", "contact_structure": "relaxed from COD 1523115", "contact_space_group": "Pm-3m", "spin": "none, so any magnetic order is left out", "terminating_element": null, "segregated_element": null, "method": "Periodic cells of alternating semiconductor and contact, each with two interfaces and its own orientation of the contact, which takes the strain. The learned potential PET-MAD chose each cell's endings and arrangement. Our DFT code then relaxed all but the semiconductor's middle in r²SCAN (PAW, 480 eV). A barrier joins r²SCAN's Fermi level to the bulk's HSE06 band edges through the electrostatic potential in that middle, with spin–orbit coupling in the valence edge. It and the interface energy are means of the cell's two interfaces. The interface energy is against the bulk semiconductor and the strained contact, whose strain energy is the learned potential's, at the chemical potentials given, which are in the middle of any range that is left free, and against the pure element for any added atoms. That with no reservoir has each cell at the potentials that favour it least, of those that the two crystals allow. A relaxation has settled once its forces are under 0.12 eV/Å and the next step promises under 0.03 eV, or once they are under 0.35 eV/Å and two steps have gained under 0.03 eV.", "check_against_measurements": {"summary": "This method failed its comparison with measurements on such contacts. Against published barriers of 12 compound contacts on Si and Ge, half of them sputtered nitrides and most with one reading, it was 0.30 eV off (root mean square). The difference between two contacts was 0.36 eV off, which is worse than the 0.26 eV of predicting none, and had the right sign in only 7 of 18 pairs that differ by 0.2 eV or more. Three of the nitrides, including the worst miss, had an amorphous layer at the interface, which the calculation lacks, but it fails without them too. SiGe and interface energies are unchecked. So these values are this method's, and aren't known to be a real contact's.", "properties": {}}, "notes": ["every interface is clean and at 0 K; the search lets the outer 3 to 4 Å of each crystal mix, which for a reactive metal can take up most or all of the contact, as that may be only 11 Å thick", "the search is short and can miss the lowest arrangement, and the barriers have no image lowering or band bending", "the k-mesh is shifted to leave out the zone's centre, so states at a band's very edge aren't sampled; a negative barrier means that the Fermi level lies in the band, and its size is rough", "VASP supplied the band edges' small steps from the k-mesh to the true extrema, and the spin–orbit shift", "SiGe is an ordered crystal, which stands for the alloy with equal parts"], "caution": "Some of these results are doubtful; see the notes after them.", "electron_barrier_eV": 0.46, "hole_barrier_eV": 0.57, "hse06_band_gap_eV": 1.03, "interface_energy_J_per_m2": 0.61, "interface_energy_with_no_reservoir_J_per_m2": 1.16, "values_are": "means over the cells", "cells_without_a_result": 0, "barrier_standard_error_eV": 0.07, "barrier_standard_error_is": "from the 0.14 eV by which such a contact's cells usually scatter", "chemical_potentials_against_the_elements_eV": {"Si": 0.01, "Ge": 0.01, "Sc": -1.06, "Ga": -0.34}, "cells": [{"contact_face": "(100)", "contact_strains_percent": [-3.7, -3.7], "area_angstrom2": 61.5, "formula": "Ga36Ge35Sc16Si32", "electron_barrier_eV": 0.43, "hole_barrier_eV": 0.6, "interface_energy_J_per_m2": 0.38, "k_mesh": [4, 4, 1], "largest_force_eV_per_angstrom": 0.107, "relaxation_settled": true, "thickest_mixed_layer_angstrom": 1.6, "contact_atoms": 52, "contact_atoms_over_3.6_angstrom_from_the_semiconductors": 28, "structure_from_the_learned_potential": {"lattice_angstrom": [[7.841, 0.0, 0.0], [0.0, 7.841, 0.0], [1.952, -0.028, 37.454]], "species": ["Ga", "Ga", "Ga", "Ga", "Ga", "Ga", "Ga", "Ga", "Sc", "Sc", "Sc", "Sc", "Ga", "Ge", "Ge", "Ge", "Si", "Si", "Si", "Si", "Ge", "Ge", "Ge", "Ge", "Si", "Si", "Si", "Si", "Ge", "Ge", "Ge", "Ge", "Si", "Si", "Si", "Si", "Ge", "Ge", "Ge", "Ge", "Si", "Si", "Si", "Si", "Ge", "Ge", "Ge", "Ge", "Si", "Si", "Si", "Si", "Ge", "Ge", "Ge", "Ge", "Si", "Si", "Si", "Si", "Ge", "Ge", "Ge", "Ge", "Si", "Si", "Si", "Si", "Ge", "Ge", "Ge", "Ge", "Si", "Si", "Si", "Si", "Ga", "Ge", "Ge", "Ge", "Ge", "Ga", "Sc", "Sc", "Sc", "Sc", "Ga", "Ga", "Ga", "Ga", "Ga", "Ga", "Ga", "Ga", "Ga", "Ga", "Ga", "Ga", "Ga", "Sc", "Sc", "Sc", "Sc", "Ga", "Ga", "Ga", "Ga", "Ga", "Ga", "Ga", "Ga", "Ga", "Ga", "Ga", "Ga", "Sc", "Sc", "Sc", "Sc"], "cartesian_positions_angstrom": [[3.925, 3.934, -13.386], [3.924, 7.866, -13.387], [1.965, 1.975, -13.337], [5.889, 1.975, -13.336], [1.98, 5.895, -13.288], [5.872, 5.896, -13.29], [0.005, 7.854, -13.264], [0.006, 3.943, -13.266], [5.793, 3.888, -11.25], [5.792, 0.055, -11.249], [2.054, 3.887, -11.248], [2.054, 0.056, -11.248], [7.846, 5.893, -10.783], [3.924, 5.892, -10.591], [7.846, 1.97, -10.513], [3.924, 1.971, -10.458], [5.889, 5.884, -9.128], [1.964, 5.884, -9.127], [1.96, 1.962, -8.977], [5.896, 1.962, -8.979], [1.96, 7.805, -7.634], [5.886, 3.96, -7.636], [5.887, 7.806, -7.635], [1.96, 3.961, -7.635], [3.922, 3.934, -6.25], [3.922, -0.01, -6.249], [0.001, 3.933, -6.246], [0.001, -0.009, -6.245], [3.921, 5.881, -4.852], [3.921, 1.96, -4.852], [0.0, 5.881, -4.852], [0.0, 1.96, -4.852], [5.881, 1.96, -3.465], [5.881, 5.881, -3.465], [1.96, 1.96, -3.465], [1.96, 5.881, -3.465], [5.881, 3.921, -2.079], [5.881, 0.0, -2.079], [1.96, 3.921, -2.079], [1.96, 0.0, -2.079], [0.0, 0.0, -0.693], [0.0, 3.921, -0.693], [3.921, 0.0, -0.693], [3.921, 3.921, -0.693], [0.0, 1.96, 0.693], [0.0, 5.881, 0.693], [3.921, 1.96, 0.693], [3.921, 5.881, 0.693], [1.96, 5.881, 2.079], [1.96, 1.96, 2.079], [5.881, 5.881, 2.079], [5.881, 1.96, 2.079], [1.96, 0.0, 3.465], [1.96, 3.921, 3.465], [5.881, 0.0, 3.465], [5.881, 3.921, 3.465], [3.921, 3.921, 4.852], [3.921, 0.0, 4.852], [7.841, 3.921, 4.852], [7.841, 0.0, 4.852], [3.893, 5.88, 6.246], [3.918, 1.959, 6.234], [7.869, 5.88, 6.246], [7.841, 1.959, 6.238], [5.881, 5.877, 7.576], [5.874, 1.956, 7.619], [1.963, 1.956, 7.629], [1.959, 5.875, 7.712], [5.889, 7.808, 8.963], [5.892, 3.944, 8.962], [1.945, 0.045, 9.082], [1.946, 3.863, 9.086], [3.972, 0.058, 10.407], [3.977, 3.85, 10.408], [7.78, 0.057, 10.438], [7.781, 3.852, 10.44], [7.758, 5.875, 11.694], [3.972, 5.873, 11.697], [7.172, 1.953, 11.784], [4.61, 1.954, 11.794], [1.956, 5.873, 13.321], [5.878, 5.876, 13.546], [0.051, 3.89, 13.654], [0.055, 0.016, 13.653], [3.848, 0.032, 13.672], [3.852, 3.875, 13.676], [1.943, 1.953, 13.882], [5.879, 0.055, 15.66], [5.88, 3.852, 15.662], [7.744, 1.951, 15.764], [3.874, 5.874, 15.722], [4.004, 1.95, 15.776], [7.891, 5.872, 15.756], [1.95, 3.936, 15.808], [1.95, 7.813, 15.81], [1.951, 5.872, 17.918], [1.958, 1.953, 17.79], [5.881, 5.873, 17.613], [5.873, 1.952, 17.946], [7.817, 3.921, 17.87], [7.817, 7.823, 17.869], [3.934, 3.932, 17.858], [3.934, 7.812, 17.86], [7.817, 5.872, 19.942], [7.85, 1.95, 19.937], [3.939, 5.871, 19.941], [3.903, 1.95, 19.932], [1.957, 3.893, 19.937], [1.957, 7.851, 19.938], [5.875, 3.922, 19.931], [5.875, 7.823, 19.931], [1.956, 5.87, 22.222], [1.956, 1.95, 22.146], [5.877, 5.87, 22.153], [5.876, 1.95, 22.104], [7.853, 3.917, 21.991], [7.853, 7.824, 21.992], [3.899, 3.918, 21.99], [3.898, 7.822, 21.99]]}, "structure_relaxed_in_r2scan": {"lattice_angstrom": [[7.841, 0.0, 0.0], [0.0, 7.841, 0.0], [1.949, -0.025, 37.581]], "species": ["Ga", "Ga", "Ga", "Ga", "Ga", "Ga", "Ga", "Ga", "Sc", "Sc", "Sc", "Sc", "Ga", "Ge", "Ge", "Ge", "Si", "Si", "Si", "Si", "Ge", "Ge", "Ge", "Ge", "Si", "Si", "Si", "Si", "Ge", "Ge", "Ge", "Ge", "Si", "Si", "Si", "Si", "Ge", "Ge", "Ge", "Ge", "Si", "Si", "Si", "Si", "Ge", "Ge", "Ge", "Ge", "Si", "Si", "Si", "Si", "Ge", "Ge", "Ge", "Ge", "Si", "Si", "Si", "Si", "Ge", "Ge", "Ge", "Ge", "Si", "Si", "Si", "Si", "Ge", "Ge", "Ge", "Ge", "Si", "Si", "Si", "Si", "Ga", "Ge", "Ge", "Ge", "Ge", "Ga", "Sc", "Sc", "Sc", "Sc", "Ga", "Ga", "Ga", "Ga", "Ga", "Ga", "Ga", "Ga", "Ga", "Ga", "Ga", "Ga", "Ga", "Sc", "Sc", "Sc", "Sc", "Ga", "Ga", "Ga", "Ga", "Ga", "Ga", "Ga", "Ga", "Ga", "Ga", "Ga", "Ga", "Sc", "Sc", "Sc", "Sc"], "cartesian_positions_angstrom": [[3.924, 3.928, -13.442], [3.924, 7.86, -13.443], [1.957, 1.973, -13.393], [5.893, 1.972, -13.39], [2.012, 5.893, -13.35], [5.835, 5.893, -13.343], [0.001, 7.865, -13.352], [0.001, 3.924, -13.35], [5.782, 3.892, -11.312], [5.782, 0.049, -11.312], [2.061, 3.897, -11.316], [2.061, 0.045, -11.317], [7.84, 5.89, -10.805], [3.923, 5.89, -10.506], [7.848, 1.968, -10.483], [3.918, 1.969, -10.46], [5.873, 5.886, -9.092], [1.97, 5.885, -9.093], [1.93, 1.964, -8.955], [5.917, 1.964, -8.959], [1.947, 7.81, -7.625], [5.895, 3.957, -7.627], [5.895, 7.811, -7.626], [1.947, 3.958, -7.625], [3.921, 3.937, -6.248], [3.921, -0.016, -6.249], [0.0, 3.931, -6.234], [0.0, -0.01, -6.233], [3.921, 5.881, -4.852], [3.921, 1.96, -4.852], [0.0, 5.881, -4.852], [0.0, 1.96, -4.852], [5.881, 1.96, -3.465], [5.881, 5.881, -3.465], [1.96, 1.96, -3.465], [1.96, 5.881, -3.465], [5.881, 3.921, -2.079], [5.881, 0.0, -2.079], [1.96, 3.921, -2.079], [1.96, 0.0, -2.079], [0.0, 0.0, -0.693], [0.0, 3.921, -0.693], [3.921, 0.0, -0.693], [3.921, 3.921, -0.693], [0.0, 1.96, 0.693], [0.0, 5.881, 0.693], [3.921, 1.96, 0.693], [3.921, 5.881, 0.693], [1.96, 5.881, 2.079], [1.96, 1.96, 2.079], [5.881, 5.881, 2.079], [5.881, 1.96, 2.079], [1.96, 0.0, 3.465], [1.96, 3.921, 3.465], [5.881, 0.0, 3.465], [5.881, 3.921, 3.465], [3.921, 3.921, 4.852], [3.921, 0.0, 4.852], [7.841, 3.921, 4.852], [7.841, 0.0, 4.852], [3.89, 5.88, 6.251], [3.918, 1.96, 6.237], [7.868, 5.88, 6.248], [7.841, 1.96, 6.24], [5.881, 5.878, 7.578], [5.876, 1.957, 7.618], [1.961, 1.957, 7.634], [1.956, 5.877, 7.713], [5.893, 7.812, 8.966], [5.893, 3.942, 8.966], [1.944, 0.04, 9.087], [1.944, 3.873, 9.087], [3.974, 0.062, 10.401], [3.974, 3.846, 10.401], [7.781, 0.056, 10.441], [7.78, 3.852, 10.441], [7.7, 5.874, 11.699], [4.037, 5.874, 11.703], [7.148, 1.954, 11.776], [4.614, 1.953, 11.783], [1.953, 5.874, 13.274], [5.903, 5.872, 13.628], [0.09, 3.882, 13.658], [0.088, 0.023, 13.659], [3.832, 0.01, 13.667], [3.831, 3.896, 13.667], [1.974, 1.952, 13.827], [5.887, 0.043, 15.648], [5.888, 3.859, 15.648], [7.798, 1.952, 15.756], [3.907, 5.872, 15.757], [3.979, 1.952, 15.745], [7.855, 5.872, 15.775], [1.957, 3.917, 15.798], [1.956, 7.826, 15.797], [1.957, 5.871, 17.94], [1.962, 1.951, 17.784], [5.879, 5.872, 17.694], [5.879, 1.951, 17.935], [7.839, 3.913, 17.856], [7.839, 7.829, 17.856], [3.924, 3.916, 17.848], [3.924, 7.826, 17.848], [7.851, 5.87, 19.978], [7.837, 1.95, 19.953], [3.908, 5.87, 19.97], [3.919, 1.95, 19.947], [1.957, 3.885, 19.937], [1.957, 7.855, 19.938], [5.879, 3.915, 19.93], [5.879, 7.825, 19.93], [1.952, 5.87, 22.254], [1.955, 1.949, 22.104], [5.876, 5.87, 22.136], [5.877, 1.949, 22.165], [7.84, 3.905, 22.004], [7.84, 7.834, 22.004], [3.91, 3.906, 22.002], [3.91, 7.833, 22.002]]}}, {"contact_face": "(110)", "contact_strains_percent": [2.1, -3.7], "area_angstrom2": 92.2, "formula": "Ga52Ge48Sc23Si48", "electron_barrier_eV": 0.38, "hole_barrier_eV": 0.66, "interface_energy_J_per_m2": 0.7, "k_mesh": [4, 2, 1], "largest_force_eV_per_angstrom": 0.053, "relaxation_settled": true, "thickest_mixed_layer_angstrom": 0.7, "contact_atoms": 75, "contact_atoms_over_3.6_angstrom_from_the_semiconductors": 44, "structure_from_the_learned_potential": {"lattice_angstrom": [[7.841, 0.0, 0.0], [0.0, 11.762, 0.0], [-0.009, 1.963, 35.675]], "species": ["Ga", "Ga", "Sc", "Sc", "Ga", "Ga", "Sc", "Sc", "Ga", "Ga", "Ga", "Ga", "Ga", "Ga", "Ga", "Ga", "Ga", "Ga", "Sc", "Sc", "Ga", "Ga", "Sc", "Sc", "Ge", "Ge", "Ge", "Ge", "Ge", "Ge", "Sc", "Si", "Si", "Si", "Si", "Si", "Si", "Ge", "Ge", "Ge", "Ge", "Ge", "Ge", "Si", "Si", "Si", "Si", "Si", "Si", "Ge", "Ge", "Ge", "Ge", "Ge", "Ge", "Si", "Si", "Si", "Si", "Si", "Si", "Ge", "Ge", "Ge", "Ge", "Ge", "Ge", "Si", "Si", "Si", "Si", "Si", "Si", "Ge", "Ge", "Ge", "Ge", "Ge", "Ge", "Si", "Si", "Si", "Si", "Si", "Si", "Ge", "Ge", "Ge", "Ge", "Ge", "Ge", "Si", "Si", "Si", "Si", "Si", "Si", "Ge", "Ge", "Ge", "Ge", "Ge", "Ge", "Si", "Si", "Si", "Si", "Si", "Si", "Ge", "Ge", "Ge", "Ge", "Ge", "Ge", "Sc", "Sc", "Si", "Si", "Si", "Si", "Si", "Si", "Sc", "Sc", "Ga", "Ga", "Ga", "Ga", "Sc", "Sc", "Ga", "Ga", "Ga", "Ga", "Ga", "Ga", "Ga", "Ga", "Sc", "Sc", "Ga", "Ga", "Sc", "Sc", "Ga", "Ga", "Ga", "Ga", "Ga", "Ga", "Ga", "Ga", "Ga", "Ga", "Sc", "Sc", "Sc", "Sc", "Ga", "Ga", "Ga", "Ga", "Ga", "Ga", "Ga", "Ga", "Ga", "Ga", "Ga", "Ga"], "cartesian_positions_angstrom": [[1.978, 5.52, -14.973], [5.858, 5.521, -14.973], [5.885, 8.518, -15.011], [1.943, 8.518, -15.011], [1.957, 11.462, -14.865], [5.877, 11.462, -14.865], [5.865, 2.579, -14.885], [1.963, 2.579, -14.885], [3.918, 7.029, -13.631], [7.84, 7.02, -13.612], [7.837, 4.131, -13.498], [7.837, 10.016, -13.51], [3.917, 10.011, -13.49], [3.916, 4.109, -13.411], [7.839, 1.183, -13.31], [3.917, 1.158, -13.308], [1.976, 8.415, -12.195], [5.861, 8.414, -12.195], [1.944, 5.645, -12.086], [5.89, 5.645, -12.085], [5.944, 2.866, -11.888], [1.884, 2.867, -11.885], [1.923, 11.239, -11.786], [5.909, 11.241, -11.784], [3.913, 7.036, -10.64], [3.923, 1.332, -10.595], [7.845, 1.378, -10.54], [7.835, 6.9, -10.518], [7.845, 9.481, -10.337], [3.925, 9.598, -10.331], [3.917, 4.084, -10.016], [1.946, 5.984, -9.216], [5.888, 5.986, -9.214], [1.959, 1.878, -9.135], [5.89, 1.877, -9.136], [5.891, 9.852, -8.917], [1.957, 9.852, -8.917], [5.89, 3.953, -7.745], [1.951, 3.952, -7.743], [5.867, 7.823, -7.627], [1.976, 7.821, -7.629], [1.97, 0.043, -7.553], [5.876, 0.043, -7.553], [3.922, 0.006, -6.197], [3.919, 3.923, -6.293], [3.92, 7.837, -6.238], [0.002, 0.01, -6.206], [-0.001, 3.922, -6.302], [0.001, 7.834, -6.256], [3.921, 1.96, -4.852], [3.921, 5.881, -4.852], [3.921, 9.802, -4.852], [0.0, 1.96, -4.852], [0.0, 5.881, -4.852], [0.0, 9.802, -4.852], [5.881, 9.802, -3.465], [5.881, 1.96, -3.465], [5.881, 5.881, -3.465], [1.96, 9.802, -3.465], [1.96, 1.96, -3.465], [1.96, 5.881, -3.465], [5.881, 0.0, -2.079], [5.881, 3.921, -2.079], [5.881, 7.841, -2.079], [1.96, 0.0, -2.079], [1.96, 3.921, -2.079], [1.96, 7.841, -2.079], [0.0, 7.841, -0.693], [0.0, 0.0, -0.693], [0.0, 3.921, -0.693], [3.921, 7.841, -0.693], [3.921, 0.0, -0.693], [3.921, 3.921, -0.693], [0.0, 9.802, 0.693], [0.0, 1.96, 0.693], [0.0, 5.881, 0.693], [3.921, 9.802, 0.693], [3.921, 1.96, 0.693], [3.921, 5.881, 0.693], [1.96, 5.881, 2.079], [1.96, 9.802, 2.079], [1.96, 1.96, 2.079], [5.881, 5.881, 2.079], [5.881, 9.802, 2.079], [5.881, 1.96, 2.079], [1.96, 7.841, 3.465], [1.96, 0.0, 3.465], [1.96, 3.921, 3.465], [5.881, 7.841, 3.465], [5.881, 0.0, 3.465], [5.881, 3.921, 3.465], [3.921, 3.921, 4.852], [3.921, 7.841, 4.852], [3.921, 0.0, 4.852], [7.841, 3.921, 4.852], [7.841, 7.841, 4.852], [7.841, 0.0, 4.852], [3.925, 5.884, 6.285], [3.916, 9.794, 6.25], [3.924, 1.963, 6.202], [7.846, 5.884, 6.285], [7.836, 9.794, 6.25], [7.844, 1.963, 6.202], [5.883, 1.971, 7.556], [1.963, 1.971, 7.556], [1.953, 9.79, 7.647], [5.874, 9.79, 7.647], [5.885, 5.929, 7.746], [1.964, 5.929, 7.746], [5.87, 0.042, 8.943], [1.95, 0.042, 8.943], [1.954, 3.797, 9.102], [5.874, 3.797, 9.102], [5.865, 7.97, 9.205], [1.945, 7.97, 9.205], [7.825, 6.042, 10.008], [3.904, 6.042, 10.01], [3.907, 11.439, 10.403], [7.828, 11.438, 10.402], [7.831, 3.4, 10.702], [3.91, 3.402, 10.703], [7.822, 9.029, 10.751], [3.901, 9.029, 10.753], [1.941, 1.446, 11.743], [5.861, 1.446, 11.743], [1.94, 4.792, 11.958], [5.865, 4.791, 11.958], [1.944, 10.374, 12.134], [5.865, 10.374, 12.134], [5.862, 7.606, 12.097], [1.941, 7.606, 12.097], [7.823, 3.067, 13.363], [3.902, 3.066, 13.362], [3.904, 6.059, 13.426], [3.904, 0.2, 13.476], [7.825, 0.201, 13.474], [7.825, 6.062, 13.434], [7.826, 8.999, 13.606], [3.905, 9.0, 13.606], [1.943, 4.55, 14.898], [5.86, 4.55, 14.897], [5.865, 1.652, 14.846], [1.944, 1.652, 14.846], [1.942, 10.48, 14.993], [5.864, 10.48, 14.993], [5.862, 7.493, 14.964], [1.951, 7.493, 14.964], [3.905, 0.23, 16.349], [3.904, 6.009, 16.379], [7.825, 0.236, 16.346], [7.825, 6.016, 16.363], [3.906, 8.996, 16.421], [3.905, 3.105, 16.372], [7.827, 8.993, 16.418], [7.825, 3.109, 16.376], [1.942, 7.49, 17.828], [1.947, 1.643, 17.827], [5.867, 7.49, 17.828], [5.859, 1.643, 17.827], [1.946, 10.481, 17.834], [1.939, 4.556, 17.839], [5.871, 10.481, 17.834], [5.874, 4.556, 17.839], [3.906, 8.994, 19.246], [3.905, 3.103, 19.304], [7.826, 8.983, 19.248], [7.826, 3.104, 19.301], [3.908, 6.012, 19.291], [3.906, 0.252, 19.342], [7.828, 6.022, 19.316], [7.827, 0.254, 19.319]]}, "structure_relaxed_in_r2scan": {"lattice_angstrom": [[7.841, 0.0, 0.0], [0.0, 11.762, 0.0], [-0.02, 1.966, 35.71]], "species": ["Ga", "Ga", "Sc", "Sc", "Ga", "Ga", "Sc", "Sc", "Ga", "Ga", "Ga", "Ga", "Ga", "Ga", "Ga", "Ga", "Ga", "Ga", "Sc", "Sc", "Ga", "Ga", "Sc", "Sc", "Ge", "Ge", "Ge", "Ge", "Ge", "Ge", "Sc", "Si", "Si", "Si", "Si", "Si", "Si", "Ge", "Ge", "Ge", "Ge", "Ge", "Ge", "Si", "Si", "Si", "Si", "Si", "Si", "Ge", "Ge", "Ge", "Ge", "Ge", "Ge", "Si", "Si", "Si", "Si", "Si", "Si", "Ge", "Ge", "Ge", "Ge", "Ge", "Ge", "Si", "Si", "Si", "Si", "Si", "Si", "Ge", "Ge", "Ge", "Ge", "Ge", "Ge", "Si", "Si", "Si", "Si", "Si", "Si", "Ge", "Ge", "Ge", "Ge", "Ge", "Ge", "Si", "Si", "Si", "Si", "Si", "Si", "Ge", "Ge", "Ge", "Ge", "Ge", "Ge", "Si", "Si", "Si", "Si", "Si", "Si", "Ge", "Ge", "Ge", "Ge", "Ge", "Ge", "Sc", "Sc", "Si", "Si", "Si", "Si", "Si", "Si", "Sc", "Sc", "Ga", "Ga", "Ga", "Ga", "Sc", "Sc", "Ga", "Ga", "Ga", "Ga", "Ga", "Ga", "Ga", "Ga", "Sc", "Sc", "Ga", "Ga", "Sc", "Sc", "Ga", "Ga", "Ga", "Ga", "Ga", "Ga", "Ga", "Ga", "Ga", "Ga", "Sc", "Sc", "Sc", "Sc", "Ga", "Ga", "Ga", "Ga", "Ga", "Ga", "Ga", "Ga", "Ga", "Ga", "Ga", "Ga"], "cartesian_positions_angstrom": [[1.96, 5.463, -14.984], [5.878, 5.463, -14.984], [5.892, 8.483, -15.008], [1.945, 8.483, -15.008], [1.95, 11.428, -14.894], [5.888, 11.428, -14.894], [5.868, 2.539, -14.896], [1.969, 2.54, -14.897], [3.919, 6.976, -13.624], [7.84, 6.981, -13.59], [7.84, 4.064, -13.429], [7.84, 9.986, -13.563], [3.919, 9.977, -13.541], [3.919, 4.051, -13.368], [7.84, 1.127, -13.364], [3.919, 1.069, -13.376], [1.986, 8.374, -12.204], [5.853, 8.375, -12.204], [1.948, 5.589, -12.086], [5.891, 5.589, -12.087], [5.924, 2.792, -11.856], [1.913, 2.793, -11.856], [1.912, 11.198, -11.874], [5.926, 11.198, -11.874], [3.92, 6.96, -10.587], [3.921, 1.252, -10.584], [7.841, 1.277, -10.509], [7.84, 6.873, -10.508], [7.841, 9.433, -10.36], [3.92, 9.543, -10.38], [3.92, 4.032, -9.981], [1.956, 5.982, -9.191], [5.884, 5.982, -9.19], [1.949, 1.929, -9.126], [5.894, 1.929, -9.126], [5.887, 9.868, -8.949], [1.954, 9.867, -8.949], [5.888, 3.979, -7.702], [1.954, 3.979, -7.702], [5.869, 7.845, -7.634], [1.971, 7.845, -7.635], [1.968, 0.069, -7.583], [5.874, 0.069, -7.583], [3.921, 0.007, -6.207], [3.921, 3.931, -6.271], [3.92, 7.836, -6.238], [0.0, 0.012, -6.217], [0.0, 3.927, -6.282], [-0.0, 7.836, -6.252], [3.921, 1.96, -4.852], [3.921, 5.881, -4.852], [3.921, 9.802, -4.852], [0.0, 1.96, -4.852], [0.0, 5.881, -4.852], [0.0, 9.802, -4.852], [5.881, 9.802, -3.465], [5.881, 1.96, -3.465], [5.881, 5.881, -3.465], [1.96, 9.802, -3.465], [1.96, 1.96, -3.465], [1.96, 5.881, -3.465], [5.881, 0.0, -2.079], [5.881, 3.921, -2.079], [5.881, 7.841, -2.079], [1.96, 0.0, -2.079], [1.96, 3.921, -2.079], [1.96, 7.841, -2.079], [0.0, 7.841, -0.693], [0.0, 0.0, -0.693], [0.0, 3.921, -0.693], [3.921, 7.841, -0.693], [3.921, 0.0, -0.693], [3.921, 3.921, -0.693], [0.0, 9.802, 0.693], [0.0, 1.96, 0.693], [0.0, 5.881, 0.693], [3.921, 9.802, 0.693], [3.921, 1.96, 0.693], [3.921, 5.881, 0.693], [1.96, 5.881, 2.079], [1.96, 9.802, 2.079], [1.96, 1.96, 2.079], [5.881, 5.881, 2.079], [5.881, 9.802, 2.079], [5.881, 1.96, 2.079], [1.96, 7.841, 3.465], [1.96, 0.0, 3.465], [1.96, 3.921, 3.465], [5.881, 7.841, 3.465], [5.881, 0.0, 3.465], [5.881, 3.921, 3.465], [3.921, 3.921, 4.852], [3.921, 7.841, 4.852], [3.921, 0.0, 4.852], [7.841, 3.921, 4.852], [7.841, 7.841, 4.852], [7.841, 0.0, 4.852], [3.922, 5.896, 6.25], [3.914, 9.799, 6.256], [3.917, 1.969, 6.215], [7.843, 5.896, 6.252], [7.835, 9.798, 6.256], [7.838, 1.969, 6.216], [5.876, 2.006, 7.58], [1.956, 2.006, 7.58], [1.952, 9.841, 7.65], [5.874, 9.841, 7.65], [5.882, 5.956, 7.68], [1.965, 5.956, 7.68], [5.869, 0.076, 9.004], [1.949, 0.076, 9.004], [1.947, 3.886, 9.081], [5.869, 3.886, 9.081], [5.869, 7.97, 9.176], [1.944, 7.97, 9.176], [7.824, 5.989, 10.024], [3.904, 5.986, 10.022], [3.908, 11.36, 10.442], [7.828, 11.364, 10.445], [7.825, 3.308, 10.711], [3.904, 3.311, 10.712], [7.822, 8.943, 10.682], [3.902, 8.94, 10.673], [1.94, 1.389, 11.85], [5.858, 1.389, 11.85], [1.938, 4.698, 11.921], [5.861, 4.697, 11.921], [1.941, 10.315, 12.136], [5.865, 10.315, 12.136], [5.862, 7.549, 12.1], [1.941, 7.549, 12.1], [7.819, 3.014, 13.431], [3.899, 3.015, 13.429], [3.9, 5.998, 13.429], [3.9, 0.161, 13.532], [7.82, 0.16, 13.533], [7.821, 5.995, 13.43], [7.822, 8.95, 13.607], [3.901, 8.951, 13.605], [1.94, 4.51, 14.941], [5.857, 4.51, 14.941], [5.86, 1.618, 14.897], [1.938, 1.618, 14.897], [1.939, 10.446, 15.001], [5.86, 10.446, 15.001], [5.86, 7.428, 14.989], [1.94, 7.428, 14.989], [3.899, 0.181, 16.394], [3.899, 5.967, 16.391], [7.82, 0.192, 16.393], [7.82, 5.974, 16.38], [3.899, 8.944, 16.42], [3.899, 3.057, 16.389], [7.82, 8.944, 16.422], [7.82, 3.066, 16.394], [1.938, 7.443, 17.855], [1.941, 1.615, 17.863], [5.861, 7.443, 17.854], [5.857, 1.615, 17.863], [1.94, 10.446, 17.855], [1.939, 4.513, 17.858], [5.859, 10.446, 17.854], [5.86, 4.513, 17.859], [3.899, 8.947, 19.29], [3.899, 3.068, 19.342], [7.82, 8.938, 19.287], [7.82, 3.071, 19.341], [3.899, 5.98, 19.337], [3.899, 0.196, 19.331], [7.82, 5.971, 19.347], [7.82, 0.192, 19.308]]}}, {"contact_face": "(110)", "contact_strains_percent": [2.1, -3.7], "area_angstrom2": 92.2, "formula": "Ga52Ge53Sc22Si48", "electron_barrier_eV": 0.52, "hole_barrier_eV": 0.51, "interface_energy_J_per_m2": 0.76, "k_mesh": [6, 2, 1], "largest_force_eV_per_angstrom": 0.094, "relaxation_settled": true, "thickest_mixed_layer_angstrom": 0.6, "contact_atoms": 74, "contact_atoms_over_3.6_angstrom_from_the_semiconductors": 49, "structure_from_the_learned_potential": {"lattice_angstrom": [[3.921, 3.921, 0.0], [-11.762, 11.762, 0.0], [-6.209, 2.373, 37.485]], "species": ["Ga", "Ga", "Ga", "Sc", "Ga", "Sc", "Sc", "Sc", "Ga", "Ga", "Ga", "Ga", "Ga", "Ga", "Ga", "Ga", "Sc", "Sc", "Sc", "Ga", "Ga", "Ga", "Ga", "Sc", "Ge", "Ge", "Ge", "Ge", "Ge", "Sc", "Si", "Si", "Si", "Si", "Si", "Si", "Ge", "Ge", "Ge", "Ge", "Ge", "Ge", "Si", "Si", "Si", "Si", "Si", "Si", "Ge", "Ge", "Ge", "Ge", "Ge", "Ge", "Si", "Si", "Si", "Si", "Si", "Si", "Ge", "Ge", "Ge", "Ge", "Ge", "Ge", "Si", "Si", "Si", "Si", "Si", "Si", "Ge", "Ge", "Ge", "Ge", "Ge", "Ge", "Si", "Si", "Si", "Si", "Si", "Si", "Ge", "Ge", "Ge", "Ge", "Ge", "Ge", "Si", "Si", "Si", "Si", "Si", "Si", "Ge", "Ge", "Ge", "Ge", "Ge", "Ge", "Si", "Si", "Si", "Si", "Si", "Si", "Ge", "Ge", "Ge", "Ge", "Ge", "Ge", "Si", "Si", "Si", "Si", "Si", "Si", "Ge", "Ge", "Ge", "Ge", "Ge", "Ge", "Sc", "Ga", "Ga", "Sc", "Sc", "Sc", "Sc", "Ga", "Ga", "Ga", "Ga", "Ga", "Ga", "Ga", "Ga", "Ga", "Ga", "Sc", "Sc", "Sc", "Sc", "Ga", "Ga", "Ga", "Ga", "Ga", "Ga", "Ga", "Ga", "Ga", "Ga", "Ga", "Ga", "Ga", "Ga", "Ga", "Ga", "Sc", "Sc", "Sc", "Sc", "Ga", "Ga", "Ga", "Ga", "Ga", "Ga", "Ga", "Ga"], "cartesian_positions_angstrom": [[-0.6, 7.96, -15.075], [2.419, 5.035, -15.018], [-6.442, 13.892, -15.001], [-5.481, 8.952, -15.034], [-3.536, 10.909, -14.916], [-2.57, 6.012, -15.019], [0.458, 3.07, -14.94], [-8.36, 11.895, -14.889], [-0.05, 5.58, -13.72], [-7.821, 9.35, -13.513], [-5.111, 6.486, -13.519], [-10.781, 12.42, -13.409], [-1.976, 3.668, -13.442], [-8.854, 14.374, -13.388], [-5.903, 11.305, -13.349], [-3.149, 8.526, -13.342], [-0.612, 7.9, -12.287], [-6.231, 13.838, -12.16], [2.287, 5.102, -12.155], [-2.779, 6.151, -12.22], [-5.476, 8.846, -12.066], [0.218, 3.292, -11.927], [-8.158, 11.864, -11.896], [-3.591, 10.893, -11.687], [0.049, 5.785, -10.518], [-7.98, 9.632, -10.444], [-8.09, 14.275, -10.352], [0.041, 1.45, -10.144], [-3.712, 5.194, -10.105], [-3.886, 8.006, -9.942], [-5.9, 5.988, -9.351], [-5.841, 9.921, -9.337], [-6.016, 13.798, -9.049], [1.922, 5.824, -8.97], [-1.76, 5.799, -8.94], [-9.829, 13.719, -8.863], [-5.886, 7.924, -7.771], [-5.917, 11.768, -7.738], [-1.947, 7.923, -7.702], [-1.925, 3.867, -7.558], [-9.746, 11.739, -7.553], [1.902, 3.926, -7.524], [-7.853, 7.856, -6.325], [-7.784, 11.749, -6.223], [-0.013, 7.858, -6.258], [-3.94, 7.855, -6.294], [0.005, 0.0, -6.229], [-0.016, 3.909, -6.163], [-7.841, 9.802, -4.852], [-7.841, 13.722, -4.852], [-3.921, 5.881, -4.852], [-3.921, 9.802, -4.852], [0.0, 1.96, -4.852], [0.0, 5.881, -4.852], [-5.881, 5.881, -3.465], [-5.881, 9.802, -3.465], [1.96, 5.881, -3.465], [-1.96, 5.881, -3.465], [-9.802, 9.802, -3.465], [1.96, 1.96, -3.465], [-5.881, 7.841, -2.079], [-5.881, 11.762, -2.079], [-1.96, 3.921, -2.079], [-1.96, 7.841, -2.079], [-9.802, 11.762, -2.079], [1.96, 3.921, -2.079], [0.0, 7.841, -0.693], [-3.921, 7.841, -0.693], [0.0, 0.0, -0.693], [0.0, 3.921, -0.693], [-3.921, 11.762, -0.693], [-7.841, 11.762, -0.693], [-3.921, 5.881, 0.693], [-3.921, 9.802, 0.693], [0.0, 1.96, 0.693], [0.0, 5.881, 0.693], [-7.841, 9.802, 0.693], [-7.841, 13.722, 0.693], [1.96, 5.881, 2.079], [-1.96, 5.881, 2.079], [-9.802, 9.802, 2.079], [1.96, 1.96, 2.079], [-5.881, 5.881, 2.079], [-5.881, 9.802, 2.079], [-1.96, 3.921, 3.465], [-1.96, 7.841, 3.465], [-9.802, 11.762, 3.465], [1.96, 3.921, 3.465], [-5.881, 7.841, 3.465], [-5.881, 11.762, 3.465], [0.0, 0.0, 4.852], [0.0, 3.921, 4.852], [-3.921, 11.762, 4.852], [-7.841, 11.762, 4.852], [0.0, 7.841, 4.852], [-3.921, 7.841, 4.852], [0.024, 1.965, 6.224], [-0.028, 5.886, 6.24], [-7.842, 9.777, 6.251], [-7.79, 13.73, 6.23], [-3.947, 5.885, 6.26], [-3.943, 9.797, 6.254], [-1.954, 1.98, 7.572], [2.014, 1.992, 7.583], [-5.904, 9.709, 7.663], [-5.92, 5.904, 7.662], [-5.861, 13.664, 7.676], [-1.987, 5.92, 7.663], [-9.662, 11.807, 8.945], [-1.986, 3.903, 8.977], [2.03, 3.961, 8.959], [-5.918, 11.636, 9.047], [-2.027, 7.896, 9.065], [-5.912, 7.792, 9.158], [-11.598, 11.901, 10.284], [0.016, 3.933, 10.321], [-0.026, 7.857, 10.393], [-4.023, 11.644, 10.5], [-7.841, 11.737, 10.535], [-3.93, 7.792, 10.586], [-0.457, 5.906, 11.659], [-7.33, 13.83, 11.701], [-8.612, 9.71, 11.729], [0.268, 2.089, 11.85], [-3.568, 5.71, 11.923], [-4.24, 9.774, 12.029], [2.128, 4.197, 12.14], [-1.944, 9.572, 13.488], [0.983, 6.34, 13.759], [-3.893, 7.609, 13.771], [-0.976, 4.333, 13.777], [-6.638, 10.357, 13.801], [-9.694, 13.229, 13.869], [-4.793, 12.448, 13.949], [-7.613, 15.051, 13.978], [-1.35, 7.043, 14.972], [-6.36, 7.839, 15.063], [1.575, 3.981, 15.088], [-3.306, 5.063, 15.182], [-7.244, 12.759, 15.258], [-9.143, 10.854, 15.277], [-0.378, 1.984, 15.315], [-4.349, 9.855, 15.386], [-1.842, 9.38, 16.626], [1.034, 6.418, 16.659], [-4.772, 12.334, 16.766], [-7.79, 15.225, 16.784], [-0.908, 4.442, 16.681], [-3.816, 7.424, 16.683], [-6.706, 10.342, 16.734], [-9.759, 13.284, 16.755], [-6.225, 7.902, 18.101], [-9.232, 10.846, 18.144], [-0.432, 2.032, 18.157], [-3.339, 4.946, 18.128], [-4.277, 9.857, 18.179], [-7.274, 12.777, 18.114], [1.532, 3.984, 18.166], [-1.393, 6.907, 18.033], [-4.799, 12.292, 19.603], [-7.769, 15.24, 19.619], [1.067, 6.437, 19.612], [-1.846, 9.371, 19.585], [-6.782, 10.354, 19.589], [-9.73, 13.28, 19.623], [-0.898, 4.488, 19.595], [-3.782, 7.392, 19.584], [-4.316, 9.83, 21.087], [-7.294, 12.791, 21.082], [1.536, 3.985, 21.069], [-1.342, 6.926, 21.102], [-6.26, 7.872, 20.989], [-9.235, 10.836, 21.078], [-0.414, 2.038, 21.105], [-3.308, 4.964, 21.092]]}, "structure_relaxed_in_r2scan": {"lattice_angstrom": [[3.921, 3.921, 0.0], [-11.762, 11.762, 0.0], [-6.235, 2.371, 37.417]], "species": ["Ga", "Ga", "Ga", "Sc", "Ga", "Sc", "Sc", "Sc", "Ga", "Ga", "Ga", "Ga", "Ga", "Ga", "Ga", "Ga", "Sc", "Sc", "Sc", "Ga", "Ga", "Ga", "Ga", "Sc", "Ge", "Ge", "Ge", "Ge", "Ge", "Sc", "Si", "Si", "Si", "Si", "Si", "Si", "Ge", "Ge", "Ge", "Ge", "Ge", "Ge", "Si", "Si", "Si", "Si", "Si", "Si", "Ge", "Ge", "Ge", "Ge", "Ge", "Ge", "Si", "Si", "Si", "Si", "Si", "Si", "Ge", "Ge", "Ge", "Ge", "Ge", "Ge", "Si", "Si", "Si", "Si", "Si", "Si", "Ge", "Ge", "Ge", "Ge", "Ge", "Ge", "Si", "Si", "Si", "Si", "Si", "Si", "Ge", "Ge", "Ge", "Ge", "Ge", "Ge", "Si", "Si", "Si", "Si", "Si", "Si", "Ge", "Ge", "Ge", "Ge", "Ge", "Ge", "Si", "Si", "Si", "Si", "Si", "Si", "Ge", "Ge", "Ge", "Ge", "Ge", "Ge", "Si", "Si", "Si", "Si", "Si", "Si", "Ge", "Ge", "Ge", "Ge", "Ge", "Ge", "Sc", "Ga", "Ga", "Sc", "Sc", "Sc", "Sc", "Ga", "Ga", "Ga", "Ga", "Ga", "Ga", "Ga", "Ga", "Ga", "Ga", "Sc", "Sc", "Sc", "Sc", "Ga", "Ga", "Ga", "Ga", "Ga", "Ga", "Ga", "Ga", "Ga", "Ga", "Ga", "Ga", "Ga", "Ga", "Ga", "Ga", "Sc", "Sc", "Sc", "Sc", "Ga", "Ga", "Ga", "Ga", "Ga", "Ga", "Ga", "Ga"], "cartesian_positions_angstrom": [[-0.576, 8.005, -15.071], [2.454, 5.038, -15.001], [-6.431, 13.898, -14.956], [-5.467, 8.954, -15.036], [-3.502, 10.881, -14.854], [-2.524, 6.04, -14.98], [0.5, 3.063, -14.94], [-8.36, 11.912, -14.886], [0.02, 5.58, -13.825], [-7.854, 9.362, -13.584], [-5.097, 6.487, -13.466], [-10.785, 12.438, -13.403], [-1.951, 3.67, -13.484], [-8.828, 14.368, -13.45], [-5.916, 11.317, -13.363], [-3.114, 8.544, -13.333], [-0.528, 7.817, -12.336], [-6.209, 13.858, -12.173], [2.263, 5.091, -12.201], [-2.783, 6.191, -12.18], [-5.465, 8.8, -12.121], [0.169, 3.295, -11.94], [-8.113, 11.869, -11.923], [-3.646, 10.918, -11.692], [0.008, 5.733, -10.511], [-7.946, 9.672, -10.446], [-8.06, 14.276, -10.309], [0.026, 1.411, -10.144], [-3.783, 5.22, -10.114], [-3.911, 8.039, -9.948], [-5.928, 6.006, -9.297], [-5.846, 9.944, -9.288], [-5.996, 13.798, -9.022], [1.909, 5.813, -8.969], [-1.807, 5.784, -8.934], [-9.836, 13.714, -8.86], [-5.9, 7.948, -7.737], [-5.92, 11.77, -7.707], [-1.942, 7.92, -7.697], [-1.937, 3.86, -7.553], [-9.755, 11.741, -7.548], [1.896, 3.924, -7.527], [-7.864, 7.858, -6.306], [-7.799, 11.754, -6.211], [-0.01, 7.846, -6.244], [-3.936, 7.853, -6.29], [-0.002, 0.0, -6.225], [-0.021, 3.903, -6.158], [-7.841, 9.802, -4.852], [-7.841, 13.722, -4.852], [-3.921, 5.881, -4.852], [-3.921, 9.802, -4.852], [0.0, 1.96, -4.852], [0.0, 5.881, -4.852], [-5.881, 5.881, -3.465], [-5.881, 9.802, -3.465], [1.96, 5.881, -3.465], [-1.96, 5.881, -3.465], [-9.802, 9.802, -3.465], [1.96, 1.96, -3.465], [-5.881, 7.841, -2.079], [-5.881, 11.762, -2.079], [-1.96, 3.921, -2.079], [-1.96, 7.841, -2.079], [-9.802, 11.762, -2.079], [1.96, 3.921, -2.079], [0.0, 7.841, -0.693], [-3.921, 7.841, -0.693], [0.0, 0.0, -0.693], [0.0, 3.921, -0.693], [-3.921, 11.762, -0.693], [-7.841, 11.762, -0.693], [-3.921, 5.881, 0.693], [-3.921, 9.802, 0.693], [0.0, 1.96, 0.693], [0.0, 5.881, 0.693], [-7.841, 9.802, 0.693], [-7.841, 13.722, 0.693], [1.96, 5.881, 2.079], [-1.96, 5.881, 2.079], [-9.802, 9.802, 2.079], [1.96, 1.96, 2.079], [-5.881, 5.881, 2.079], [-5.881, 9.802, 2.079], [-1.96, 3.921, 3.465], [-1.96, 7.841, 3.465], [-9.802, 11.762, 3.465], [1.96, 3.921, 3.465], [-5.881, 7.841, 3.465], [-5.881, 11.762, 3.465], [0.0, 0.0, 4.852], [0.0, 3.921, 4.852], [-3.921, 11.762, 4.852], [-7.841, 11.762, 4.852], [0.0, 7.841, 4.852], [-3.921, 7.841, 4.852], [0.024, 1.969, 6.218], [-0.029, 5.884, 6.236], [-7.838, 9.779, 6.248], [-7.788, 13.728, 6.226], [-3.94, 5.885, 6.258], [-3.935, 9.799, 6.255], [-1.953, 1.982, 7.561], [2.013, 1.991, 7.57], [-5.895, 9.715, 7.654], [-5.905, 5.899, 7.658], [-5.857, 13.666, 7.667], [-1.98, 5.92, 7.662], [-9.665, 11.805, 8.929], [-1.997, 3.903, 8.974], [2.031, 3.96, 8.941], [-5.899, 11.646, 9.038], [-2.016, 7.892, 9.074], [-5.89, 7.799, 9.145], [-11.6, 11.889, 10.268], [0.014, 3.896, 10.284], [-0.018, 7.838, 10.41], [-3.992, 11.667, 10.483], [-7.839, 11.745, 10.5], [-3.915, 7.808, 10.589], [-0.452, 5.853, 11.649], [-7.323, 13.826, 11.704], [-8.59, 9.738, 11.723], [0.246, 2.066, 11.843], [-3.524, 5.715, 11.933], [-4.243, 9.813, 12.058], [2.095, 4.208, 12.114], [-1.935, 9.563, 13.5], [0.911, 6.344, 13.775], [-3.921, 7.627, 13.783], [-1.042, 4.326, 13.828], [-6.621, 10.311, 13.864], [-9.751, 13.24, 13.934], [-4.84, 12.415, 13.919], [-7.609, 15.043, 13.955], [-1.366, 7.076, 14.937], [-6.369, 7.829, 15.099], [1.544, 3.994, 15.086], [-3.309, 5.068, 15.264], [-7.262, 12.748, 15.268], [-9.167, 10.842, 15.265], [-0.391, 1.985, 15.347], [-4.328, 9.833, 15.442], [-1.817, 9.377, 16.652], [1.025, 6.417, 16.665], [-4.779, 12.328, 16.748], [-7.831, 15.212, 16.76], [-0.917, 4.445, 16.662], [-3.801, 7.432, 16.643], [-6.737, 10.351, 16.7], [-9.762, 13.245, 16.744], [-6.207, 7.924, 18.073], [-9.249, 10.845, 18.127], [-0.443, 2.032, 18.15], [-3.326, 4.931, 18.128], [-4.268, 9.863, 18.173], [-7.275, 12.783, 18.121], [1.507, 3.958, 18.14], [-1.399, 6.894, 18.033], [-4.783, 12.304, 19.58], [-7.809, 15.254, 19.592], [1.063, 6.425, 19.594], [-1.839, 9.388, 19.562], [-6.768, 10.366, 19.542], [-9.739, 13.262, 19.625], [-0.908, 4.492, 19.575], [-3.764, 7.406, 19.538], [-4.313, 9.819, 21.054], [-7.283, 12.798, 21.06], [1.521, 3.992, 21.015], [-1.348, 6.924, 21.042], [-6.242, 7.867, 20.929], [-9.241, 10.83, 21.044], [-0.405, 2.05, 21.085], [-3.312, 4.993, 21.045]]}}, {"contact_face": "(100)", "contact_strains_percent": [-3.7, -3.7], "area_angstrom2": 76.9, "formula": "Ga48Ge45Sc22Si40", "electron_barrier_eV": 0.51, "hole_barrier_eV": 0.52, "interface_energy_J_per_m2": 0.61, "rough_electron_barriers_at_the_semiconductors_upper_and_lower_faces_from_the_field_in_its_middle_eV": [0.34, 0.69], "k_mesh": [4, 4, 1], "largest_force_eV_per_angstrom": 0.039, "relaxation_settled": true, "thickest_mixed_layer_angstrom": 0.0, "contact_atoms": 70, "contact_atoms_over_3.6_angstrom_from_the_semiconductors": 51, "structure_from_the_learned_potential": {"lattice_angstrom": [[3.921, 7.841, 0.0], [-7.841, 3.921, 0.0], [4.947, 2.092, 39.403]], "species": ["Ga", "Ga", "Ga", "Ga", "Ga", "Ga", "Ga", "Ga", "Ga", "Ga", "Ga", "Ga", "Sc", "Sc", "Ga", "Sc", "Sc", "Sc", "Ge", "Ge", "Ge", "Ge", "Ge", "Si", "Si", "Si", "Si", "Si", "Ge", "Ge", "Ge", "Ge", "Ge", "Si", "Si", "Si", "Si", "Si", "Ge", "Ge", "Ge", "Ge", "Ge", "Si", "Si", "Si", "Si", "Si", "Ge", "Ge", "Ge", "Ge", "Ge", "Si", "Si", "Si", "Si", "Si", "Ge", "Ge", "Ge", "Ge", "Ge", "Si", "Si", "Si", "Si", "Si", "Ge", "Ge", "Ge", "Ge", "Ge", "Si", "Si", "Si", "Si", "Si", "Ge", "Ge", "Ge", "Ge", "Ge", "Si", "Si", "Si", "Si", "Si", "Ge", "Ge", "Ge", "Ge", "Ge", "Si", "Si", "Si", "Si", "Si", "Ge", "Ge", "Ge", "Ge", "Ge", "Sc", "Sc", "Ga", "Sc", "Ga", "Sc", "Sc", "Sc", "Sc", "Ga", "Ga", "Ga", "Ga", "Ga", "Ga", "Ga", "Ga", "Ga", "Ga", "Ga", "Ga", "Ga", "Sc", "Sc", "Sc", "Sc", "Sc", "Ga", "Ga", "Ga", "Ga", "Ga", "Ga", "Ga", "Ga", "Ga", "Ga", "Ga", "Ga", "Ga", "Ga", "Ga", "Sc", "Sc", "Sc", "Sc", "Sc", "Ga", "Ga", "Ga", "Ga", "Ga"], "cartesian_positions_angstrom": [[-1.244, 3.476, -14.522], [1.425, 3.087, -14.517], [-6.743, 4.304, -14.502], [2.297, 8.547, -14.429], [-3.988, 3.892, -14.422], [-3.166, 9.382, -14.403], [-0.831, 6.283, -14.388], [-3.614, 6.613, -14.393], [1.814, 5.947, -14.367], [-0.399, 8.967, -14.359], [-4.902, 8.28, -12.576], [-2.596, 5.023, -12.347], [0.174, 4.542, -12.341], [-4.231, 11.06, -12.326], [-5.326, 2.748, -12.318], [-5.479, 5.538, -12.308], [-2.429, 2.267, -12.313], [-1.983, 7.794, -12.265], [-0.029, 1.921, -10.804], [-0.047, 6.494, -10.385], [-0.109, 9.147, -10.288], [-3.823, 6.546, -10.27], [-3.843, 9.223, -10.249], [-5.982, 5.94, -9.203], [-1.874, 1.899, -9.19], [1.938, 5.894, -9.072], [-1.911, 6.002, -8.91], [-1.939, 9.694, -8.854], [-1.982, 3.887, -7.742], [1.85, 3.919, -7.674], [-5.849, 3.977, -7.722], [2.055, 7.849, -7.66], [-1.956, 7.829, -7.4], [0.086, 7.843, -6.212], [-3.912, 3.925, -6.289], [-4.01, 7.838, -6.225], [0.063, 0.011, -6.257], [-0.07, 3.911, -6.258], [-3.921, 1.96, -4.852], [-3.921, 5.881, -4.852], [-3.921, 9.802, -4.852], [0.0, 1.96, -4.852], [0.0, 5.881, -4.852], [1.96, 5.881, -3.465], [-1.96, 1.96, -3.465], [-1.96, 5.881, -3.465], [-1.96, 9.802, -3.465], [-5.881, 5.881, -3.465], [1.96, 7.841, -2.079], [-1.96, 3.921, -2.079], [-1.96, 7.841, -2.079], [-5.881, 3.921, -2.079], [1.96, 3.921, -2.079], [-3.921, 7.841, -0.693], [0.0, 0.0, -0.693], [0.0, 3.921, -0.693], [0.0, 7.841, -0.693], [-3.921, 3.921, -0.693], [-3.921, 9.802, 0.693], [0.0, 1.96, 0.693], [0.0, 5.881, 0.693], [-3.921, 1.96, 0.693], [-3.921, 5.881, 0.693], [-1.96, 5.881, 2.079], [-1.96, 9.802, 2.079], [-5.881, 5.881, 2.079], [1.96, 5.881, 2.079], [-1.96, 1.96, 2.079], [-1.96, 7.841, 3.465], [-5.881, 3.921, 3.465], [1.96, 3.921, 3.465], [1.96, 7.841, 3.465], [-1.96, 3.921, 3.465], [0.0, 3.921, 4.852], [0.0, 7.841, 4.852], [-3.921, 3.921, 4.852], [-3.921, 7.841, 4.852], [0.0, 0.0, 4.852], [0.002, 5.871, 6.252], [-3.91, 1.957, 6.244], [-3.911, 5.881, 6.228], [-3.926, 9.804, 6.25], [-0.013, 1.966, 6.248], [-5.87, 5.923, 7.603], [-1.952, 9.752, 7.628], [-1.97, 5.834, 7.639], [1.956, 5.913, 7.66], [-1.966, 1.97, 7.668], [-5.858, 3.93, 8.918], [-5.792, 7.868, 9.029], [-1.999, 7.769, 9.019], [1.91, 7.87, 9.069], [-2.0, 3.907, 9.084], [-7.759, 3.917, 10.343], [0.092, 3.974, 10.388], [-4.069, 3.908, 10.49], [-3.879, 7.826, 10.51], [-0.128, 7.785, 10.516], [0.012, 1.991, 11.776], [-3.578, 9.784, 11.875], [-0.73, 9.773, 11.913], [-3.879, 5.899, 11.938], [0.218, 5.82, 11.984], [2.073, 7.8, 12.164], [-1.929, 3.95, 12.219], [-5.962, 5.54, 13.37], [2.121, 4.606, 14.04], [-3.568, 2.447, 14.207], [-2.535, 10.672, 14.341], [-0.285, 7.504, 14.4], [-0.784, 2.03, 14.511], [-3.478, 5.231, 14.59], [-0.651, 4.752, 14.645], [-3.029, 7.952, 14.623], [2.537, 7.237, 14.798], [-1.374, 9.132, 16.509], [0.644, 3.245, 16.551], [-4.623, 6.833, 16.536], [0.956, 5.975, 16.531], [-4.17, 9.501, 16.542], [-4.966, 4.006, 16.562], [1.327, 8.772, 16.555], [-1.799, 6.392, 16.584], [0.238, 0.495, 16.612], [-2.165, 3.609, 16.605], [-2.571, 10.682, 18.68], [-1.005, 2.058, 18.698], [-3.379, 5.201, 18.655], [2.11, 4.433, 18.697], [-0.222, 7.556, 18.663], [-2.98, 7.94, 18.696], [2.529, 7.177, 18.694], [-3.761, 2.466, 18.675], [-6.1, 5.59, 18.756], [-0.627, 4.79, 18.688], [-4.147, 9.516, 20.744], [1.339, 8.74, 20.772], [-4.924, 4.026, 20.784], [0.559, 3.23, 20.779], [-1.806, 6.383, 20.737], [-1.394, 9.133, 20.755], [0.164, 0.496, 20.776], [-2.183, 3.639, 20.768], [-4.531, 6.767, 20.766], [0.937, 5.982, 20.763], [-2.587, 10.703, 22.825], [-1.018, 2.072, 22.86], [-3.348, 5.173, 22.831], [2.119, 4.417, 22.823], [-0.212, 7.553, 22.809], [-2.981, 7.922, 22.87], [2.534, 7.17, 22.919], [-3.774, 2.459, 22.984], [-6.098, 5.605, 22.939], [-0.603, 4.806, 22.913]]}, "structure_relaxed_in_r2scan": {"lattice_angstrom": [[3.921, 7.841, 0.0], [-7.841, 3.921, 0.0], [4.962, 2.114, 39.35]], "species": ["Ga", "Ga", "Ga", "Ga", "Ga", "Ga", "Ga", "Ga", "Ga", "Ga", "Ga", "Ga", "Sc", "Sc", "Ga", "Sc", "Sc", "Sc", "Ge", "Ge", "Ge", "Ge", "Ge", "Si", "Si", "Si", "Si", "Si", "Ge", "Ge", "Ge", "Ge", "Ge", "Si", "Si", "Si", "Si", "Si", "Ge", "Ge", "Ge", "Ge", "Ge", "Si", "Si", "Si", "Si", "Si", "Ge", "Ge", "Ge", "Ge", "Ge", "Si", "Si", "Si", "Si", "Si", "Ge", "Ge", "Ge", "Ge", "Ge", "Si", "Si", "Si", "Si", "Si", "Ge", "Ge", "Ge", "Ge", "Ge", "Si", "Si", "Si", "Si", "Si", "Ge", "Ge", "Ge", "Ge", "Ge", "Si", "Si", "Si", "Si", "Si", "Ge", "Ge", "Ge", "Ge", "Ge", "Si", "Si", "Si", "Si", "Si", "Ge", "Ge", "Ge", "Ge", "Ge", "Sc", "Sc", "Ga", "Sc", "Ga", "Sc", "Sc", "Sc", "Sc", "Ga", "Ga", "Ga", "Ga", "Ga", "Ga", "Ga", "Ga", "Ga", "Ga", "Ga", "Ga", "Ga", "Sc", "Sc", "Sc", "Sc", "Sc", "Ga", "Ga", "Ga", "Ga", "Ga", "Ga", "Ga", "Ga", "Ga", "Ga", "Ga", "Ga", "Ga", "Ga", "Ga", "Sc", "Sc", "Sc", "Sc", "Sc", "Ga", "Ga", "Ga", "Ga", "Ga"], "cartesian_positions_angstrom": [[-1.279, 3.468, -14.51], [1.425, 3.081, -14.496], [-6.746, 4.31, -14.48], [2.282, 8.55, -14.383], [-4.014, 3.87, -14.387], [-3.184, 9.369, -14.363], [-0.859, 6.262, -14.358], [-3.642, 6.616, -14.37], [1.834, 5.908, -14.358], [-0.409, 8.962, -14.333], [-4.943, 8.266, -12.498], [-2.562, 5.012, -12.35], [0.158, 4.518, -12.369], [-4.222, 11.056, -12.336], [-5.373, 2.72, -12.265], [-5.423, 5.537, -12.344], [-2.481, 2.256, -12.305], [-2.034, 7.774, -12.281], [-0.049, 1.928, -10.806], [-0.015, 6.498, -10.382], [-0.091, 9.104, -10.246], [-3.848, 6.58, -10.234], [-3.847, 9.197, -10.204], [-5.996, 5.93, -9.184], [-1.872, 1.902, -9.157], [1.94, 5.9, -9.027], [-1.906, 5.999, -8.922], [-1.93, 9.703, -8.848], [-1.974, 3.891, -7.73], [1.856, 3.913, -7.664], [-5.847, 3.979, -7.706], [2.047, 7.854, -7.635], [-1.956, 7.824, -7.408], [0.078, 7.842, -6.204], [-3.907, 3.928, -6.281], [-4.004, 7.836, -6.223], [0.062, 0.01, -6.246], [-0.06, 3.912, -6.248], [-3.921, 1.96, -4.852], [-3.921, 5.881, -4.852], [-3.921, 9.802, -4.852], [0.0, 1.96, -4.852], [0.0, 5.881, -4.852], [1.96, 5.881, -3.465], [-1.96, 1.96, -3.465], [-1.96, 5.881, -3.465], [-1.96, 9.802, -3.465], [-5.881, 5.881, -3.465], [1.96, 7.841, -2.079], [-1.96, 3.921, -2.079], [-1.96, 7.841, -2.079], [-5.881, 3.921, -2.079], [1.96, 3.921, -2.079], [-3.921, 7.841, -0.693], [0.0, 0.0, -0.693], [0.0, 3.921, -0.693], [0.0, 7.841, -0.693], [-3.921, 3.921, -0.693], [-3.921, 9.802, 0.693], [0.0, 1.96, 0.693], [0.0, 5.881, 0.693], [-3.921, 1.96, 0.693], [-3.921, 5.881, 0.693], [-1.96, 5.881, 2.079], [-1.96, 9.802, 2.079], [-5.881, 5.881, 2.079], [1.96, 5.881, 2.079], [-1.96, 1.96, 2.079], [-1.96, 7.841, 3.465], [-5.881, 3.921, 3.465], [1.96, 3.921, 3.465], [1.96, 7.841, 3.465], [-1.96, 3.921, 3.465], [0.0, 3.921, 4.852], [0.0, 7.841, 4.852], [-3.921, 3.921, 4.852], [-3.921, 7.841, 4.852], [0.0, 0.0, 4.852], [-0.004, 5.868, 6.25], [-3.91, 1.959, 6.243], [-3.912, 5.88, 6.22], [-3.931, 9.801, 6.246], [-0.008, 1.968, 6.244], [-5.866, 5.924, 7.595], [-1.955, 9.748, 7.619], [-1.979, 5.836, 7.631], [1.95, 5.892, 7.653], [-1.959, 1.975, 7.659], [-5.865, 3.925, 8.9], [-5.792, 7.859, 9.037], [-2.007, 7.769, 9.014], [1.911, 7.864, 9.036], [-2.0, 3.91, 9.083], [-7.771, 3.942, 10.309], [0.088, 3.944, 10.387], [-4.082, 3.915, 10.468], [-3.878, 7.808, 10.519], [-0.11, 7.769, 10.477], [0.013, 1.984, 11.813], [-3.518, 9.797, 11.849], [-0.742, 9.751, 11.902], [-3.932, 5.88, 11.964], [0.276, 5.785, 11.984], [2.085, 7.778, 12.123], [-1.957, 3.954, 12.202], [-5.996, 5.6, 13.486], [2.126, 4.548, 14.247], [-3.6, 2.472, 14.24], [-2.553, 10.702, 14.346], [-0.263, 7.521, 14.419], [-0.835, 2.067, 14.536], [-3.449, 5.244, 14.611], [-0.658, 4.782, 14.617], [-3.007, 7.959, 14.582], [2.542, 7.249, 14.777], [-1.383, 9.154, 16.484], [0.626, 3.243, 16.54], [-4.604, 6.804, 16.527], [0.936, 5.986, 16.518], [-4.135, 9.516, 16.513], [-4.964, 4.04, 16.53], [1.333, 8.782, 16.555], [-1.809, 6.426, 16.563], [0.241, 0.535, 16.578], [-2.179, 3.637, 16.619], [-2.568, 10.704, 18.65], [-1.009, 2.076, 18.696], [-3.362, 5.211, 18.666], [2.118, 4.438, 18.655], [-0.221, 7.57, 18.639], [-2.972, 7.957, 18.655], [2.528, 7.189, 18.621], [-3.767, 2.475, 18.653], [-6.1, 5.605, 18.736], [-0.619, 4.816, 18.637], [-4.146, 9.531, 20.702], [1.34, 8.757, 20.761], [-4.931, 4.039, 20.772], [0.559, 3.247, 20.764], [-1.792, 6.382, 20.716], [-1.402, 9.137, 20.717], [0.155, 0.505, 20.755], [-2.178, 3.644, 20.777], [-4.525, 6.78, 20.731], [0.947, 5.999, 20.725], [-2.582, 10.714, 22.786], [-1.008, 2.076, 22.842], [-3.35, 5.202, 22.803], [2.128, 4.426, 22.776], [-0.218, 7.567, 22.751], [-2.974, 7.947, 22.808], [2.518, 7.184, 22.932], [-3.756, 2.473, 22.964], [-6.099, 5.613, 22.894], [-0.604, 4.808, 22.936]]}}], "notes_on_the_results": {"notes": ["in 1 of its 4 cells the two crystals have mixed, so the interface isn't abrupt: the barrier there is that of the mixed layer found, and not of the contact's own crystal and face, and the interface energy includes the heat of that reaction, as far as this thin cell and short search let it go", "the search could add or remove atoms at the chemical potentials given, as if from a reservoir, and the interface energy includes what that gained; had the two crystals been their only source, with pure elements left over, the same cells would give 1.16 J/m², or less if those elements reacted in turn"]}, "run_times": ["structure search with the learned potential PET-MAD, 4 runs (119 to 175 atoms): 544 to 1,160 s each on 16 vCPUs (AMD EPYC, Intel Xeon).", "r²SCAN relaxation in our DFT code, 4 runs (119 to 175 atoms): 255 to 624 s each on 16 vCPUs (AMD EPYC, Intel Xeon).", "r²SCAN single point in our DFT code (119 atoms): 552 s on 16 vCPUs (AMD EPYC).", "r²SCAN single point in our DFT code (171 atoms): 190 s on 16 vCPUs (AMD EPYC).", "r²SCAN single point in our DFT code, 2 runs (155 to 175 atoms): 106 to 213 s each on 60 vCPUs (AMD EPYC)."]}